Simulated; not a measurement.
{"formula": "BaGa(BO3)F2", "space_group": "P6_3/m", "property": "elastic stiffness", "method": {"name": "r²SCAN, from the stresses under strains of about 1% with the atoms relaxed, at 0 K", "program": "dft", "known_error": "In our tests of r²SCAN on semiconductors and insulators without moments, the bulk modulus was typically 6% from the measured one (167 crystals), and the shear modulus 4%, mostly too high (57)."}, "notes": ["The constants are the independent ones, in Voigt's notation, with x along a and y in the plane of a and b.", "The first three moduli are a polycrystal's, as Hill's means of Reuss's and Voigt's bounds, and they give the sound speeds and the Debye temperature. The hydrostatic bulk modulus is a single crystal's, in the limit of zero pressure. The minimum conductivity is Cahill's estimate of what vibrations alone would carry in the same solid fully disordered, at high temperature, and isn't the crystal's.", "An elastically stable crystal can still have unstable vibrations.", "The remaining notes are on the crystal's structure and ground state.", "The gap in r²SCAN is typically 20 to 30% too narrow, by our tests."], "values": {"bulk_modulus_GPa": 77.7, "shear_modulus_GPa": 43.0, "young_modulus_GPa": 109, "poisson_ratio": 0.27, "elastically_stable": true, "elastic_constants_GPa": {"C11": 169, "C12": 76.9, "C13": 40.8, "C33": 91.8, "C44": 41.0}, "density_g_per_cm3": 5.08, "hydrostatic_bulk_modulus_GPa": 72.3, "bulk_modulus_bounds_GPa": [72.3, 83.0], "shear_modulus_bounds_GPa": [42.3, 43.7], "universal_anisotropy_index": 0.31, "bulk_over_shear_modulus": 1.81, "young_moduli_along_x_y_z_GPa": [128, 128, 78.3], "linear_compressibilities_along_x_y_z_per_TPa": [2.65, 2.65, 8.54], "longitudinal_sound_speed_km_per_s": 5.16, "transverse_sound_speed_km_per_s": 2.91, "mean_sound_speed_km_per_s": 3.24, "debye_temperature_K": 416, "minimum_lattice_thermal_conductivity_W_per_m_K": 1.1}, "structure": {"cell": {"a": 4.894, "c": 9.579}, "sites": [["Ba", "2b", 0, 0, 0], ["Ga", "2c", "1/3", "2/3", 0.25], ["B", "2d", "2/3", "1/3", 0.25], ["O", "6h", 0.3753, 0.0652, 0.25], ["F", "4f", "1/3", "2/3", 0.0457]], "relaxed_in": "r²SCAN", "starting_structure": "a measured one from the Crystallography Open Database"}, "ground_state": {"method": "r²SCAN", "program": "dft", "energy_above_hull_meV_per_atom": 0, "magnetic_order": "none"}, "run_times": {"this_property": ["r²SCAN relaxation in a fixed cell for the elastic constants, 5 runs (16 atoms, 108 k-points): from 6 s (1 step) to 18 s (5 steps) on 16 vCPUs (AMD EPYC), summing to 60 s."]}}